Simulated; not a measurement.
{"formula": "Gd3Ga5O12", "space_group": "Ia-3d", "property": "band gap", "method": {"name": "HSE06, without phonons or spin–orbit coupling", "program": "dft"}, "notes": ["HSE06 with spin–orbit coupling isn't set up here for magnets.", "The remaining notes are on the crystal's structure and ground state.", "r²SCAN can choose the wrong magnetic order, or give one to a crystal that really has none."], "caution": "The crystal's structure or ground state is in some doubt; see the notes after the results.", "structure": {"cell": {"a": 12.376}, "sites": [["Gd", "24c", 0.125, 0, 0.25], ["Ga", "16a", 0, 0, 0], ["Ga", "24d", 0.375, 0, 0.25], ["O", "96h", 0.0286, 0.0539, 0.6493]], "relaxed_in": "r²SCAN", "starting_structure": "a measured one from the Crystallography Open Database"}, "values": {"band_gap_eV": 5.17, "gap_type": "direct", "valence_top_at": "Γ", "conduction_bottom_at": "Γ", "least_direct_gap_eV": 5.17, "band_gap_with_spin_orbit_eV": null}, "measured": ["Measured: band gap 5.7 eV (garnet, 298 K).", "Measured: band gap 5.66 eV (single crystal, spectroscopic ellipsometry and transmittance)."], "ground_state": {"method": "r²SCAN", "program": "dft", "energy_above_hull_meV_per_atom": 0, "band_gap_eV": 4.05, "magnetic_order": "antiferromagnetic", "kind_of_order_is_decided_in_this_method": false}, "notes_on_the_results": {"notes": ["The remaining notes are on the crystal's structure and ground state.", "The magnetic order is undecided, since the lowest states are too close to rank with confidence.", "The gap depends on the order: in r²SCAN and on the same k-points, another state, with a net moment of 7.0 μB per formula unit, has a gap that is 0.07 eV narrower."], "on_the_method": {"known_error": "In our tests on crystals other than halides to which it gave 4 to 6 eV, HSE06 missed 14 measured band gaps by 0.4 eV on average, nearly always too narrow, and 28 edges of absorption by as much, either way."}}, "run_times": {"this_property": ["HSE06 single point with band energies (80 atoms, 2×2×2 k-mesh, bands at 1 k-point, spin-polarised): 2.9 min on 32 vCPUs (AMD EPYC)."]}}